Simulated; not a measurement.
{"formula": "Zr2Co2Ag", "space_group": "P4/mbm", "property": "plasma frequency and Fermi velocity", "method": {"name": "r²SCAN", "program": "The DFT code and BoltzTraP2 26.3.1", "known_error": "In our tests on 28 metals, its plasma frequencies missed the measured ones by 13% in the median and were mostly too high, most of all in the magnets Fe and FeSn, at 1.7 and 2.6 times the measured."}, "notes": ["BoltzTraP2 interpolated the bands from 525 irreducible k-points. The sums over the Fermi surface are at 300 K, without spin–orbit coupling. The plasma frequency is Drude's, unscreened. All electrons are taken to have one mean free path λ, which isn't calculated. Correlations that make electrons heavier are left out.", "These are the figures of the magnetic order that is given, and can change much with that order.", "The remaining notes are on the crystal's structure and ground state.", "r²SCAN puts the magnetic metals Cr, Fe and Co too low in energy beside many of their compounds, so one that has been made can seem unstable, most of all where that element is among its competing phases.", "r²SCAN can give a metal moments that are too large, or that the real one lacks, and can choose the wrong order."], "structure": {"cell": {"a": 7.129, "c": 3.283}, "sites": [["Zr", "4g", 0.1751, 0.6751, 0], ["Co", "4h", 0.3808, 0.8808, 0.5], ["Ag", "2b", 0, 0, 0.5]], "relaxed_in": "r²SCAN", "starting_structure": "a calculated one from the Alexandria database"}, "values": {"plasma_frequency_eV": 2.88, "rms_fermi_velocity_1e5_m_per_s": 2.77, "resistivity_times_mean_free_path_1e-16_ohm_m2": 17.8, "lowest_plasma_frequency_eV": 2.7, "highest_plasma_frequency_eV": 2.96, "resistivity_times_mean_free_path_along_best_axis_1e-16_ohm_m2": 17.0, "resistivity_times_mean_free_path_along_worst_axis_1e-16_ohm_m2": 19.5}, "ground_state": {"method": "r²SCAN", "program": "dft", "energy_above_hull_meV_per_atom": 94, "magnetic_order": "antiferromagnetic"}, "notes_on_the_results": {"notes": ["The plasma frequency is 2.96 eV in the ab plane and 2.70 along c, with a root mean square of 2.88. On their own k-mesh, these sums have 0.69 states per eV and atom at the Fermi level.", "The resistivity times λ is 17.0 × 10⁻¹⁶ Ω m² in the ab plane and 19.5 along c, with a harmonic mean of 17.8."]}, "run_times": {"this_property": ["r²SCAN single point with band energies, 5 runs (10 atoms, 500 k-points, spin-polarised): from 21 s (bands at 84 k-points) to 39 s (bands at 320 k-points) on 16 vCPUs (AMD EPYC), summing to 2.6 min.", "BoltzTraP2, band interpolation and Boltzmann transport, 3 runs (10 atoms): from 4 s (14 bands, 84 irreducible k-points) to 5 s (16 bands, 525 irreducible k-points) on 4 vCPUs (AMD EPYC), summing to 13 s.", "Together these used 42 vCPU-minutes."]}}